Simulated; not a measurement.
{"formula": "Rb2HgMnBr6", "space_group": "C2/m", "property": "refractive index and optical absorption", "method": {"name": "r²SCAN+U+rVV10 by independent particles, moved to HSE06's gap, without excitons, local fields, phonons or spin–orbit coupling", "program": "dft", "known_error": "We have no test on magnets, and in our tests on 54 other crystals with direct gaps over 1.2 eV, it missed the refractive index measured below the gap by 3% on average."}, "notes": ["In a magnet one shift for all transitions is crude, and those within an ion's own shell, which colour many such crystals, are missing. If p, d or f levels of Hg form a band edge, spin–orbit coupling mixes them, which can brighten a weak or forbidden transition, though not one that parity forbids, and can shrink the spread between polarisations.", "The onsets share the error of HSE06's gap. We have no test on such magnets, and in our tests on 44 magnetic insulators of 3d metals HSE06 missed the measured gap by 0.7 eV on average.", "The remaining notes are on the crystal's structure and ground state.", "The crystal's structure is within 0.1 Å of space group I4/m.", "In our tests on five chlorides and bromides, the gap in r²SCAN with a U was up to 1.5 eV too narrow.", "r²SCAN+U+rVV10 can choose the wrong magnetic order, or give one to a crystal that really has none."], "caution": "Some of these results are doubtful; see the notes after them.", "structure": {"cell": {"a": 10.512, "b": 11.259, "c": 7.44, "beta": 134.82}, "sites": [["Rb", "4g", 0, 0.25, 0], ["Hg", "2c", 0, 0, 0.5], ["Mn", "2d", 0, 0.5, 0.5], ["Br", "4h", 0, 0.2608, 0.5], ["Br", "4i", 0.1947, 0, 0.3825], ["Br", "4i", 0.3133, 0, 0.0097]], "relaxed_in": "r²SCAN+U+rVV10 (U = 1.7 eV on Mn)", "starting_structure": "a calculated one from the Alexandria database"}, "values": {"refractive_index_at_long_wavelengths": 2.02, "electronic_permittivity": 4.1, "refractive_index_at_589_nm": 2.19, "refractive_index_at_589_nm_by_polarisation": {"along b": 2.13, "nearly perpendicular to the ab plane": 2.21, "at 9° from a": 2.22}, "birefringence_at_long_wavelengths": 0.065, "birefringence_at_589_nm": 0.091, "abbe_number": null, "onset_of_direct_absorption_at_1_per_μm_eV": 2.61, "onset_above_band_gap_eV": 1.02, "onset_of_direct_absorption_at_10_per_μm_eV": 2.91, "direct_absorption_at_589_nm_per_μm": 0.21, "efficiency_of_an_ideal_solar_cell_0.5_μm_thick_by_direct_absorption_percent": 9.5}, "ground_state": {"method": "r²SCAN+U+rVV10", "program": "dft", "energy_above_hull_meV_per_atom": 30, "magnetic_order": "antiferromagnetic"}, "notes_on_the_results": {"notes": ["Every transition is moved up by 0.54 eV, which makes the least direct gap 1.60 eV, as in HSE06. That is also its band gap, to within 0.02 eV.", "The transition across r²SCAN+U+rVV10's least direct gap is forbidden or nearly so: its Kane energy 2|p|²/m is under 0.01 eV. The first transition at that point whose mean Kane energy is 1 eV or more lies 1.11 eV higher.", "Direct absorption that is under 1 per μm, but can still matter in a thick piece, begins at the least direct gap of 1.60 eV.", "Some polarisation reaches 1 per μm at 2.46 eV, and at 2.69 eV all of them do, a spread of 0.23 eV. The first polarisation lies nearly perpendicular to the ab plane and the last at 4° from a, 90° apart.", "Up to 9 eV, the mean ε₂, smoothed by 0.1 eV, has peaks of 4.1 at 3.3 eV and 3.4 at 5.8 eV.", "Light of 589 nm lies above the direct gap, so the index there is the real part of a complex one, which we haven't tested and which can change fast with the wavelength. The mean index rises by 0.2072 from 656 to 486 nm, for an Abbe number of 5.7, which doesn't count, since the crystal absorbs at or near those wavelengths.", "Sunlight (AM1.5G) offers 25.8 mA/cm² above the band gap of 1.59 eV, of which a film 500 nm thick on a mirror, with no reflection at its front, absorbs 8.2. With only the radiative loss of a perfect absorber with that gap, a film's efficiency would be 9.5%.", "The remaining notes are on the crystal's structure and ground state.", "The crystal's relaxation began in space group P-1 with 10 atoms in the primitive cell, and ended within 0.03 Å of the higher symmetry of space group C2/m."]}, "run_times": {"this_property": ["HSE06 single point with band energies (20 atoms, 12 k-points, bands at 3 k-points, spin-polarised): 30 s on 32 vCPUs (Intel Xeon).", "r²SCAN+U+rVV10 single point with independent-particle optics (20 atoms, 72 k-points, 36-point k-mesh for the optics, 214 bands, k·p interpolation between the k-points, spin-polarised): 2.8 min on 16 vCPUs (Intel Xeon).", "r²SCAN+U+rVV10 single point with independent-particle optics (20 atoms, 72 k-points, 1 k-point for the optics, 42 empty bands, spin-polarised): 74 s on 16 vCPUs (Intel Xeon).", "Together these used 80 vCPU-minutes."]}}